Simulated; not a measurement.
{"formula": "ScNbP", "space_group": "Pnma", "property": "electric field gradients and quadrupole couplings", "method": {"name": "r²SCAN", "program": "dft", "known_error": "In our tests on 74 crystals, 83 quadrupole couplings of various elements lay typically 10% from the measured ones, and within 25% four times in five, though small ones can be far off."}, "notes": ["The gradients are for atoms at rest. Vzz is the tensor's principal value of largest size. A coupling is the size of eQVzz/h, for the isotope's tabulated quadrupole moment Q (Stone, IAEA, INDC(NDS)-0833, 2021)."], "caution": "Some of these results are doubtful; see the notes after them.", "values": {"sites": {"Sc": {"Vzz_1e21_V_per_m2": 0.57, "asymmetry": 0.92, "isotope": "45Sc", "quadrupole_coupling_size_MHz": 3.02, "highest_NQR_line_MHz": 0.588}, "Nb": {"Vzz_1e21_V_per_m2": -2.08, "asymmetry": 0.4, "Vzz_axis": "at 76° to its shortest bond (to P)", "isotope": "93Nb", "quadrupole_coupling_size_MHz": 16.1, "highest_NQR_line_MHz": 2.64}, "P": {"Vzz_1e21_V_per_m2": 2.18, "asymmetry": 0.15}}}, "structure": {"cell": {"a": 6.919, "b": 3.58, "c": 8.282}, "sites": [["Sc", "4c", 0.0391, 0.25, 0.1642], ["Nb", "4c", 0.1331, 0.25, 0.5565], ["P", "4c", 0.258, 0.25, 0.8575]], "relaxed_in": "r²SCAN", "starting_structure": "a calculated one from the Open Quantum Materials Database"}, "ground_state": {"method": "r²SCAN", "program": "dft", "energy_above_hull_meV_per_atom": 0, "magnetic_order": "none"}, "notes_on_the_results": {"notes": ["By Löwdin's projections, Nb's d orbitals hold 4.50 electrons, and dxy + dx²−y² − (dxz + dyz)/2 − dz² is −0.13, with z along the axis of Vzz. These counts move charge from anions to cations, so they compare only between sites with like neighbours, and to about 0.03 electron. A positive imbalance makes Vzz more positive, but uneven p orbitals, which aren't counted, often outweigh it.", "At Sc and P, a coarser mesh of k-points may change the gradient by up to a quarter, or by 0.04 × 10²¹ V/m² where it is small.", "Where the asymmetry is near 1, Vzz's sign and axis say little."]}, "run_times": {"this_property": ["r²SCAN single point with electric field gradients (12 atoms, 910 k-points): 11 s on 16 vCPUs (AMD EPYC).", "r²SCAN single point with electric field gradients (12 atoms, 420 k-points): 20 s on 4 vCPUs (AMD EPYC).", "r²SCAN single point (12 atoms, 420 k-points): 32 s on 4 vCPUs (AMD EPYC).", "Together these used 6.4 vCPU-minutes."]}}